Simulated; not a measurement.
{"formula": "Zr2Ru5GeB2", "space_group": "P4/mbm", "property": "optical response and colour of a metal", "method": {"name": "r²SCAN", "program": "dft", "known_error": "In our tests on 21 metals, its reflectance near 633 nm missed the measured one by 4 percentage points in the median, but by 19 to 28 in copper, TiN and AuAl₂, and in an earlier test by 38 in VN."}, "notes": ["The spectrum is that of independent particles, without local fields or spin–orbit coupling. The free electrons' damping isn't calculated, but taken as 0.1 eV. The transitions between bands are smeared by 0.1 eV, and their lifetimes, which would smooth peaks and dips, are left out.", "A reflectance is a flat surface's at normal incidence, and the colour is that of its mirror reflection in daylight. They and ε are means over polarisations. The film is free-standing and has that mean ε, and the sunlight is AM1.5G. The sphere is far smaller than the wavelength, and a value for a range is a mean over photon energy.", "The lowest plasmon is taken as the first energy at which ε₁ rises through zero with an ε₂ under 2, or under 5 if that zero is sharp. The strongest peak of energy loss can lie far higher. Over 8 eV ε₁ often grazes zero, so the plasmon can be many eV wide, and another zero could have counted. Its energy hasn't been tested against measurement."], "values": {"unscreened_plasma_energy_of_free_electrons_eV": 3.33, "least_unscreened_plasma_energy_over_polarisations_eV": 2.21, "polarisation_of_plasmon_and_onset": "along c", "lowest_plasmon_eV": 21.89, "interband_onset_eV": null, "reflectance_percent": {"450 nm": 50, "550 nm": 49, "633 nm": 49, "650 nm": 49}, "permittivity_at_633_nm": {"ε1": 14, "ε2": 21}, "interband_ε2": {"0.5 eV": 36, "0.75 eV": 26, "1 eV": 18, "1.25 eV": 13, "1.5 eV": 15, "2 eV": 20, "3 eV": 21, "5 eV": 14}, "colour_CIELAB": {"L*": 75, "a*": 0, "b*": -1, "C*": 1}, "sunlight_absorbed_by_an_opaque_piece_percent": 50, "daylight_through_a_10_nm_film_percent": 21, "width_of_hyperbolic_range_eV": 0.0, "absorption_of_a_small_sphere_in_water_um2_per_um3": {"400 to 700 nm": 7.8, "700 to 1350 nm": 4.4}, "mean_interband_ε2_from_800_to_2500_nm": 20}, "structure": {"cell": {"a": 9.329, "c": 3.054}, "sites": [["Zr", "4g", 0.1752, 0.6752, 0], ["Ru", "2c", 0, 0.5, 0.5], ["Ru", "8j", 0.0696, 0.2142, 0.5], ["Ge", "2a", 0, 0, 0], ["B", "4g", 0.3765, 0.8765, 0]], "relaxed_in": "r²SCAN", "starting_structure": "a calculated one from the Alexandria database"}, "ground_state": {"method": "r²SCAN", "program": "dft", "energy_above_hull_meV_per_atom": 0, "magnetic_order": "none"}, "notes_on_the_results": {"notes": ["The free electrons' plasma energy is 3.33 eV (2.2 across c and 4.9 along c). The plasmon is given for light polarised along c, where the crystal conducts best. That polarisation's ε₁ first rises through zero at 0.98 eV, but with an ε₂ of 8.6 that is too damped to count as a plasmon. The lowest zero that is sharp, or has little loss, is the plasmon at 21.89 eV.", "Up to 8 eV, the mean ε₂ of the transitions between bands has a local peak of 23 at 3.5 eV. For light polarised along c, the ε₂ of the transitions between bands is already over 1 at 0.3 eV, the lowest energy that is looked at, so no onset is given. A clear window, in which it stays under 1 just above the plasmon, is looked for only where the plasmon lies under 5 eV.", "At 633 nm, depending on the polarisation, it reflects 52% across c and 43% along c, a contrast of 9 points.", "Between 0.5 and 5 eV, a small sphere of it in water absorbs with its most prominent peak at 0.95 eV, where its cross-section for each volume is 6.0 μm² per μm³ and ε is −2.3 + 8.5i for the polarisation that absorbs most. By 5 eV that cross-section has risen further, to 37. The sphere's plasmon needs ε₁ near −3.5 and a small ε₂.", "From 4.48 eV to 5.20 eV, ε₁ is negative for one polarisation and positive for another, and that is the widest of several such stretches. But to count as hyperbolic it has to be larger in size than ε₂ in both, and no such range is 0.05 eV wide. Within that stretch it comes nearest at 4.91 eV, where ε is −0.90 + 13i across c and 1.0 + 15i along c."]}, "run_times": {"this_property": ["r²SCAN single point with independent-particle optics (20 atoms, 224 k-points, 112-point k-mesh for the optics, 279 bands, k·p interpolation between the k-points): 4.5 min on 4 vCPUs (Intel Xeon)."]}}